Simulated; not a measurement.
{"property": "capture of carriers at a defect's level", "host": "β-Si₃N₄", "formula": "Si3N4", "space_group": "P6_3/m", "defect": "C on a site of Si next to a vacancy of N", "symbol": "C_Si–v_N", "level": "(-1/-2)", "lies_on": "site 2 of N's 2 kinds (3 Si at a mean 1.74 Å in the crystal)", "method": "Every value is calculated by DFT, and not measured, in our plane-wave PAW DFT code. Each is under its method's name: the screened hybrid HSE06; DD-r²SCAN, which is r²SCAN with a share of 1/ε∞ = 0.248 of unscreened exact exchange; the middle-range hybrid HISS; or plain r²SCAN, whose gap is too narrow. The cell has 168 sites, on r²SCAN's lattice, with one mean-value k-point and smooth cutoffs centred on 480 eV (HSE06 and HISS) and 510 eV (DD-r²SCAN and r²SCAN). Each charge's start came from a search of many sites, shapes and spins in r²SCAN and HSE06, on an earlier build. HSE06 relaxed those starts. To find two states that a downhill path joins, one charge's structure is then given the other charge and relaxed. Each method relaxed both states at those spins, and followed each along the line through the minima, with closed shells kept unpolarised. Lower electronic states were searched for at both minima's structures, and not at the other points. The points take a looser SCF tolerance than the default, which moved a test's energy by under 0.2 meV. Where the carrier leaves its orbital on the defect, the difference of the two curves is extended as a straight line. Levels have Kumagai and Oba's correction (Phys. Rev. B 89, 195205), and count from that method's own band edges. The ions beyond the cell are added, as a second vibration that a point charge displaces, to the relaxation energies, Huang–Rhys factors, light, barriers and cross-sections. Cross-sections follow Alkauskas, Yan and Van de Walle (Phys. Rev. B 90, 075202), on each method's anharmonic curves. All take HSE06's electron–phonon coupling with the bands within 26 meV of the edge, uncorrected for the cell's charge, and a point charge's Sommerfeld factor at HSE06's harmonic mean mass. That analysis is by our own code. There is no spin–orbit coupling, dispersion term, vibrational entropy or narrowing of the gap by vibrations.", "lab_check": {"result": "This kind missed most of the marks that were set before it was compared with measurements. Only its levels passed. The figures are HSE06's, mostly for Si, Ge and GaN, and no gate oxide or silicon nitride was checked.", "levels": "Passed in HSE06 and DD-r²SCAN, and missed in the other two. 55 of 57 were found, and missed by 0.13 eV on average (10% of the gap), and by up to 0.67. DD-r²SCAN's missed by 0.13, HISS's by 0.18 and r²SCAN's by 0.28. Differences within a host missed by 0.14 eV, which is 90% of their mean size, though those over 0.2 eV had the right sign in 93% of pairs. The only three in oxides (Ga₂O₃ and ZnO) were all about 0.4 eV too shallow (34 to 71% of their depth). HSE06's gaps of GaN and AlN are 8% too narrow, and the other hybrids' 5 to 16% too wide. Oxides' gaps may be further off.", "relaxation_energies": "Missed. 20 were too large by 0.17 eV on average (53% of the measured mean), as an offset and not a factor, and the other hybrids' were larger still. In GaN about 0.07 eV of that comes from how the measured ones are defined. Changes within a host were good to 28%, and those over 0.1 eV had the right sign in 96% of pairs. Ten phonon energies were 37% too low, largely as they leave out the ions beyond the cell.", "light": "Missed. All 16 energies were too low, by 0.45 eV on average (17%; DD-r²SCAN's missed by 12% and HISS's by 11%) and by up to 1.3 in ZnO, though changes over 0.2 eV within a host all had the right sign. Ten widths in GaN were within 11% on average, but their order was unreliable.", "cross_sections": "Missed badly. 30 of 44 got a value. The 16 that release under three times their relaxation energy were off by a median factor of 10, and by up to 10⁵. The other 14 were off by a median factor of about 6,000, and by up to 10¹⁰ or more, nearly all too low, as were all 7 at attractive centres.", "barriers": "Missed. The cross-sections' own had a value for only 11, which missed by 0.02 eV on average, or as much as their size. Of the 16 classical barriers on the curves, 8 were under 0.1 eV, and the rest were 0.12 to 2.3 eV. So a high barrier or a small cross-section here doesn't show that the real capture is slow."}, "known_error": "A random sample, of 69 levels of 25 defects, was repeated in HSE06 in a cell about twice as large, at one k-point. In gaps over 2 eV the levels moved by 0.3% of the gap on average, the relaxation energies by 1.5% of their mean and the barriers by 5% of theirs. In narrower gaps those were 1.3%, 7% and 27%, the last mostly in a few cases. Cross-sections typically moved under twofold, but at worst by over 10⁵ (in Ge). By the later, fuller set of those repeats, about one in nine distances between the minima, and one in seven Huang–Rhys factors, moved by 10% or more. Searching 26 crossings in all coordinates changed their barriers by about 20% of their mean, and lowered 5 by over 0.1 eV. In a small cell, VASP's HSE06 repeated 172 sums of the two relaxation energies to 0.3% of their mean in the wider gaps, and to 0.5% in the narrower. In one more it ended in another electronic state, and was 55% higher. A barrier that rests on an extended curve is rough. Searching 61 defects again, with three times the random moves, found a lower state at 7 of their 183 stable charges (4%).", "definitions": "Q is the mass-weighted distance along the straight line from the higher charge's minimum (x = 0) to the lower's (x = 1). A charge's relaxation energy is its energy at the other's structure above its own minimum. Its phonon energy is from the cell's curvature along Q about that minimum, and its Huang–Rhys factor counts the phonons in its relaxation. A barrier on the curves is the least classical energy at which the two states meet, with the carrier at its band's edge. Tunnelling or a crossing off the line can make a real activation energy far lower, and a repulsive centre's field adds to it. Marcus's is (released − λ)²/4λ, for the mean relaxation energy λ, where the two are within twofold. A capture is inverted if it releases more than the final charge's relaxation energy. Light's energies are vertical ones, between the level and that band's edge. They're given where they lie in the gap and both charges keep the carrier on the defect, and don't show that it glows. A width is at half height, for a Gaussian. It takes one vibration along the line for all those in the cell, and so is narrower than they would give wherever soft and stiff ones both take part. A cross-section is for direct capture by many phonons alone, into one final structure, and is the coefficient over √(3kT/m), with the density-of-states mass. It leaves out capture through excited or hydrogen-like states, other vibrations, Auger capture and light, so a real one can be far larger. The carrier is taken to be in its band, though many oxides trap holes by themselves. A host's atom between the sites, with an empty site beside it, has sometimes just swung aside by about 1 Å, with its bonds whole. A small v is a vacancy.", "notes_with_values_in_HSE06_unless_they_name_another_method": ["Some of these results are doubtful; see the notes after them."], "band_gap_eV": {"HSE06": 5.77, "DD-r²SCAN": 6.95, "HISS": 6.62, "r²SCAN": 4.99}, "level_above_valence_band_eV": {"HSE06": 3.83, "DD-r²SCAN": 4.27, "HISS": 4.28, "r²SCAN": 3.15}, "distance_between_the_minima_u½Å": {"HSE06": 1.01, "DD-r²SCAN": 1.01, "HISS": 1.02, "r²SCAN": 0.99}, "longest_move_of_an_atom_Å": {"HSE06": 0.11, "DD-r²SCAN": 0.12, "HISS": 0.11, "r²SCAN": 0.11}, "part_of_each_relaxation_energy_from_ions_beyond_the_cell_eV": 0.21, "states": [{"charge": -1, "net_spin_μB": 0, "structure_in_HSE06": "One C lies 0.89 Å from a 4-fold site of Si, with 2 N at 1.37 to 1.39 Å and 1 Si at 2.12 Å. A 3-fold site of N is empty, 1.86 Å from the C.", "relaxation_energy_eV": {"HSE06": 0.86, "DD-r²SCAN": 0.93, "HISS": 0.96, "r²SCAN": 0.8}, "phonon_energy_meV": {"HSE06": 74, "DD-r²SCAN": 78, "HISS": 79, "r²SCAN": 73}, "Huang_Rhys_factor": {"HSE06": 10.0, "DD-r²SCAN": 11.0, "HISS": 11.0, "r²SCAN": 9.8}}, {"charge": -2, "net_spin_μB": 1, "structure_in_HSE06": "One C lies 0.83 Å from a 4-fold site of Si, with 2 N at 1.45 to 1.47 Å and 1 Si at 1.97 Å. A 3-fold site of N is empty, 1.75 Å from the C.", "relaxation_energy_eV": {"HSE06": 0.86, "DD-r²SCAN": 0.94, "HISS": 0.97, "r²SCAN": 0.82}, "phonon_energy_meV": {"HSE06": 75, "DD-r²SCAN": 78, "HISS": 79, "r²SCAN": 74}, "Huang_Rhys_factor": {"HSE06": 10.0, "DD-r²SCAN": 11.0, "HISS": 11.0, "r²SCAN": 10.0}}], "electron_capture": {"reaction": "C_Si–v_N(-1) + e⁻ → C_Si–v_N(-2)", "centre": "repulsive", "energy_released_eV": {"HSE06": 1.94, "DD-r²SCAN": 2.68, "HISS": 2.34, "r²SCAN": 1.84}, "Marcus's_barrier_eV": {"HSE06": 0.34, "DD-r²SCAN": 0.82, "HISS": 0.49, "r²SCAN": 0.32}, "emitted_light_eV": {"HSE06": 1.07, "DD-r²SCAN": 1.74, "HISS": 1.37, "r²SCAN": 1.02}, "its_width_at_0_K_eV": {"HSE06": 0.64, "DD-r²SCAN": 0.67, "HISS": 0.68, "r²SCAN": 0.62}, "absorbed_light_that_frees_the_carrier_eV": {"HSE06": 2.79, "DD-r²SCAN": 3.61, "HISS": 3.31, "r²SCAN": 2.64}, "doubts_on_the_cross_section": "With the coupling at C_Si–v_N(-1) instead, HSE06 gives 1.9e-21 cm².", "direct_multiphonon_cross_section_at_300_K_cm²": {"HSE06": 2.2e-20, "DD-r²SCAN": 4.2e-23, "HISS": 2.5e-21, "r²SCAN": 3e-20}, "its_range_among_the_hybrids_in_decades": 2.7, "in_HSE06": {"coupling_eV_per_u½Å": 0.032, "coupling_taken_at": "C_Si–v_N(-2)", "Sommerfeld_factor_at_300_K": 0.0019, "coefficient_at_300_K_cm³_per_s": 3e-13, "cross_section_cm²": {"150 K": 2.6e-21, "450 K": 7.9e-20}, "its_activation_energy_near_300_K_eV": 0.08}}, "hole_capture": {"reaction": "C_Si–v_N(-2) + h⁺ → C_Si–v_N(-1)", "centre": "attractive", "energy_released_eV": {"HSE06": 3.83, "DD-r²SCAN": 4.27, "HISS": 4.28, "r²SCAN": 3.15}, "barrier_on_the_curves_eV": {"HSE06": "over 2.5", "DD-r²SCAN": "over 2.5", "HISS": "over 2.5"}, "Marcus's_barrier_eV": {"HSE06": "over 2.5", "DD-r²SCAN": "over 2.5", "HISS": "over 2.5", "r²SCAN": 1.68}, "emitted_light_eV": {"HSE06": 2.97, "DD-r²SCAN": 3.34, "HISS": 3.32, "r²SCAN": 2.35}, "its_width_at_0_K_eV": {"HSE06": 0.63, "DD-r²SCAN": 0.66, "HISS": 0.68, "r²SCAN": 0.61}, "absorbed_light_that_frees_the_carrier_eV": {"HSE06": 4.7, "DD-r²SCAN": 5.21, "HISS": 5.25, "r²SCAN": 3.97}, "doubts_on_the_cross_section": "In HSE06 the capture releases over three times its relaxation energy, where one vibration gives far too little, and other routes usually take over. An attractive centre often captures much faster through its hydrogen-like states.", "direct_multiphonon_cross_section_at_300_K_cm²": {"HSE06": "under 1e-24", "DD-r²SCAN": "under 1e-24", "HISS": "under 1e-24", "r²SCAN": 3.8e-24}, "in_HSE06": {"coupling_eV_per_u½Å": 0.012, "coupling_taken_at": "C_Si–v_N(-1)", "Sommerfeld_factor_at_300_K": 41.0}}, "agreement_between_methods": {"the_level_lies": {"in the gap's upper half": "HSE06, DD-r²SCAN, HISS and r²SCAN"}, "the_lower_barrier_on_the_curves_is": {"the electron's": "HSE06, DD-r²SCAN, HISS and r²SCAN"}, "the_electron's_capture_is": {"inverted": "HSE06, DD-r²SCAN, HISS and r²SCAN"}, "the_hole's_capture_is": {"inverted": "HSE06, DD-r²SCAN, HISS and r²SCAN"}, "range_of_λ_among_the_hybrids_as_percent_of_its_mean": 11}, "atoms_in_HSE06": {"orbital_that_takes_the_carrier": "By Löwdin's projections at x = 0.5 and one k-point, which can make like atoms differ, it has 60% on C1 (mostly p), 10% on N1 (mostly p) and 6% on N2 (mostly p), and 1% on the half of the atoms that is furthest from the defect.", "bonds_and_near_distances_that_change_most_Å_from_-1_to_-2": ["C1–Si1 2.119 → 1.971", "Si2–C1 3.356 → 3.224", "N4–Si1 1.937 → 2.031", "N1–C1 1.375 → 1.467", "Si4–N1 1.829 → 1.758", "N2–C1 1.387 → 1.451", "Si3–N2 1.810 → 1.750", "Si2–Si1 2.626 → 2.602"], "shortest_distances_between_a_vacancy's_neighbours_Å": ["C–Si 2.12 → 1.97 (2.91 in the perfect crystal)", "Si–Si 2.63 → 2.60 (3.05 in the perfect crystal)", "Si–C 3.36 → 3.22 (3.05 in the perfect crystal)"], "columns": "atom | place at x = 0, in Å from the defect's middle | move to x = 1, in Å | moments at x = 0 and 1, in μB | Bader charges likewise", "nearest_atoms": ["C1 | 0.01 -0.82 0.44 | 0.01 0.11 -0.03 | 0.00 0.56 | 0.62 0.09", "N1 | -1.20 -1.24 0.92 | -0.04 0.03 0.01 | 0.00 0.08 | -1.92 -1.99", "Si1 | 0.01 -0.03 -1.53 | -0.01 -0.04 0.08 | 0.00 0.05 | 2.46 2.53", "N2 | 1.22 -1.23 0.99 | 0.05 -0.01 -0.04 | 0.00 0.06 | -1.90 -1.98", "Si2 | -0.18 2.39 -0.53 | 0.00 -0.03 -0.01 | 0.00 0.01 | 2.29 2.19", "N3 | 0.06 0.86 2.55 | 0.05 0.03 0.05 | 0.00 0.02 | -2.30 -2.31", "N4 | -0.01 0.80 -3.27 | 0.00 0.00 -0.01 | 0.00 0.01 | -2.35 -2.34", "Si3 | 2.88 -0.51 0.99 | -0.02 -0.01 0.01 | 0.00 0.02 | 3.17 3.17", "Si4 | -2.09 -1.66 2.47 | 0.01 0.04 -0.04 | 0.00 0.03 | 3.17 3.17"]}, "curves_in_HSE06": {"columns": "x | Q in u½Å | the cell's energy in eV above its own minimum, of C_Si–v_N(-1) | of C_Si–v_N(-2). Brackets mark a point that the curve leaves out, as one charge's electrons are changing their state there or before it, and a dash one that wasn't obtained.", "points": ["-1.94 | -1.95 | 2.603 | (5.126)", "-1.43 | -1.44 | 1.403 | 3.671", "-0.94 | -0.95 | 0.603 | 2.396", "-0.46 | -0.46 | 0.143 | 1.379", "0.00 | 0.00 | 0.000 | 0.657", "0.25 | 0.25 | 0.042 | 0.373", "0.50 | 0.50 | 0.166 | 0.167", "0.75 | 0.76 | 0.370 | 0.042", "1.00 | 1.01 | 0.653 | 0.000", "1.46 | 1.47 | 1.364 | 0.144", "1.93 | 1.95 | 2.355 | 0.606", "2.41 | 2.43 | 3.600 | 1.406", "2.90 | 2.92 | 5.155 | 2.606"]}, "host_crystal": {"primitive_cell_Å": ["0.0000 0.0000 -2.9061", "3.8027 -6.5865 0.0000", "-7.6055 0.0000 0.0000"], "supercell_matrix": [[0, 2, 1], [0, 1, -1], [-4, -1, 0]], "nearest_image_Å": 13.2, "means_over_directions_in_r²SCAN": {"optical_permittivity": 4.02, "static_permittivity": 7.75, "mean_longitudinal_optical_phonon_meV": 130}, "masses_of_one_band_and_valley_in_HSE06": {"electron": {"density_of_states": 0.71, "harmonic_mean": 0.47}, "hole": {"density_of_states": 1.0, "harmonic_mean": 0.96}}}, "notes_on_the_results": {"notes_with_values_in_HSE06_unless_they_name_another_method": ["This C_Si–v_N(-1) lies 0.08 eV above the lowest that was found at that charge, and so is metastable. The level between the two charges' lowest states is at 3.91 eV from the valence band's edge."]}, "run_times": ["HSE06 relaxation and search for lower electronic states in our DFT code, 4 runs (167 atoms): 16 to 25 s each on one H100.", "HSE06 in our DFT code: both charges' relaxations, the points of both curves, and the searches for lower electronic states (167 atoms): 116 s on one H100.", "HSE06 relaxation of the perfect supercell, and band edges in the primitive cell, in our DFT code (168 atoms): 27 s on one H200.", "HSE06 electron–phonon couplings with the band edges in our DFT code (167 atoms): 96 s on one H100.", "DD-r²SCAN in our DFT code: both charges' relaxations, the points of both curves, and the searches for lower electronic states (167 atoms): 164 s on one H100.", "DD-r²SCAN relaxation of the perfect supercell, and band edges in the primitive cell, in our DFT code (168 atoms): 17 s on one H200.", "HISS in our DFT code: both charges' relaxations, the points of both curves, and the searches for lower electronic states (167 atoms): 212 s on one H100.", "HISS relaxation of the perfect supercell, and band edges in the primitive cell, in our DFT code (168 atoms): 37 s on one H200.", "r²SCAN in our DFT code: both charges' relaxations, the points of both curves, and the searches for lower electronic states (167 atoms): 575 s on 32 vCPUs (Intel Xeon 6975P-C).", "r²SCAN relaxation of the perfect supercell, and band edges in the primitive cell, in our DFT code (168 atoms): 12 s on 32 vCPUs (AMD EPYC)."]}